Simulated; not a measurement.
{"formula": "SnTaS2", "space_group": "P6_3/mmc", "property": "vacancy", "of": {"defect": "Ta vacancy", "charge": 0}, "method": {"name": "r²SCAN supercell, relaxed in a fixed cell", "program": "dft", "known_error": "In 25 pure metals the vacancy's energy was 0.3 eV from the measured one on average and up to 1.1 eV off; no alloy or metallic compound was checked, and of magnetic compounds only two oxides, whose O vacancies were 0.3 and 0.9 eV too high."}, "notes": ["It is in a supercell of 72 atoms that repeats every 10.0 Å.", "In the compound the chemical potential of Ta is at most its element's, and wherever it is lower, the vacancy costs less by as much.", "The values leave out spin–orbit coupling."], "caution": "Some of these results are doubtful; see the notes after them.", "values": {"formation_energy_with_its_atom_put_in_its_element_eV": 4.33, "the_same_with_no_atom_moved_eV": 4.91, "element_as": "bcc Ta (space group Im-3m)", "change_of_net_moment_muB": 0.0}, "structure": {"cell": {"a": 3.328, "c": 17.516}, "sites": [["Sn", "2a", 0, 0, 0], ["Ta", "2c", "1/3", "2/3", 0.25], ["S", "4e", 0, 0, 0.1615]], "relaxed_in": "r²SCAN", "starting_structure": "a measured one from the Crystallography Open Database"}, "ground_state": {"method": "r²SCAN", "program": "dft", "energy_above_hull_meV_per_atom": 2, "magnetic_order": "none"}, "notes_on_the_results": {"notes": ["The energy with no atom moved is rough, since it adds the gain by relaxing as found on the relaxation's coarser k-points.", "Relaxing moves the nearest atoms: 6 S by 0.01 Å inwards.", "The final run's finer k-points raised the vacancy's energy by 0.12 eV, which is included. A learned potential (PET-OMat) gave DFT its first guess, and found no other low minimum by pushing the atoms around this vacancy.", "The remaining notes are on the crystal's structure and ground state.", "Spin–orbit coupling takes the ground state's density of states at the Fermi level from 0.25 to 0.31 per eV per atom."]}, "run_times": {"this_property": ["The learned potential PET-OMat, relaxations of a supercell with a vacancy (71 atoms, 1 defect position): 60 s on 16 vCPUs (AMD EPYC).", "r²SCAN relaxation in a fixed cell, 2 runs (18 k-points): 47 s (72 atoms, 4 steps) and 48 s (71 atoms, 5 steps) on 16 vCPUs (AMD EPYC).", "r²SCAN single point, 4 runs (71 atoms): from 27 s (18 k-points) to 1.8 min (144 k-points) on 16 vCPUs (AMD EPYC), summing to 4.0 min.", "r²SCAN single point, 2 runs (8 atoms): 11 s (162 k-points) and 26 s (1,296 k-points) on 4 vCPUs (AMD EPYC).", "Together these used 1.8 vCPU-hours.", "Its runs, timed or not, include those on the perfect crystal, but not any shared ones behind its element's energy."]}}